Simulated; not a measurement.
{"formula": "Mg2ZnIn", "space_group": "P4/mmm", "property": "surface energy and work function", "of": {"face": "(0 0 1)", "terminations": ["Mg, with Zn at 1.75 Å beneath it as cut", "In, with Mg at 2.27 Å beneath it as cut"]}, "method": {"name": "r²SCAN on a slab", "program": "dft", "known_error": "In our r²SCAN tests, work functions were 0.2 eV too low on average and up to 0.7 (37 faces of 16 crystals), and five elements' mean surface energies within 21% of measurement; compounds' are untested."}, "notes": ["The surface stress is rough: in our test on one face of a metal, it went from 0.8 to 1.9 N/m with the mesh and the thickness.", "The cut breaks 39.9 Mg–In (3.19 Å) bonds per nm², for the two new faces together.", "The slab's two sides differ, so its energy and stress are their means, and any pair of numbers is in the order of the terminations.", "The slab is bare and stoichiometric. A learned potential (PET-OMat) chose its cut and starting positions, from which r²SCAN relaxed it, with its middle held. A reconstruction may have been missed, and no other thickness was tried."], "structure": {"cell": {"a": 3.167, "c": 8.028}, "sites": [["Mg", "2g", 0, 0, 0.2175], ["Zn", "1c", 0.5, 0.5, 0], ["In", "1d", 0.5, 0.5, 0.5]], "relaxed_in": "r²SCAN", "starting_structure": "a calculated one from the Alexandria database", "slab": {"atoms": 8, "thickness_A": 16.1, "surface_cell": {"a": 3.17, "b": 3.17, "gamma": 90.0}}}, "values": {"mean_surface_energy_J_per_m2": 0.69, "work_function_eV": [3.41, 4.22], "mean_tensile_surface_stress_averaged_over_directions_N_per_m": 0.4, "outer_atoms_move_out_from_slab_middle_A": [{"Mg": -0.13}, {"In": 0.02}]}, "ground_state": {"method": "r²SCAN", "program": "dft", "energy_above_hull_meV_per_atom": 55, "magnetic_order": "none"}, "notes_on_the_results": {"notes": ["Another cut of this face gives 0.77 J/m²."]}, "run_times": {"this_property": ["The learned potential PET-OMat, first guess at the structure, which DFT may not use (4 atoms): 11 s on 4 vCPUs (AMD EPYC).", "The learned potential PET-OMat, screening and relaxations of candidate slabs, 3 runs (at most 112 atoms): from 32 s (1 face) to 2.8 min (14 faces) on 16 vCPUs (AMD EPYC), summing to 4.2 min.", "r²SCAN relaxation in a fixed cell, 5 runs (cell with vacuum): from 11 s (16 atoms, 72 k-points, 4 steps) to 95 s (40 atoms, 36 k-points, 7 steps) on 16 vCPUs, summing to 4.0 min.", "r²SCAN relaxation in a fixed cell (8 atoms, 144 k-points, cell with vacuum, 4 steps): 36 s on 4 vCPUs (Intel Xeon).", "r²SCAN single point, 6 runs: from 11 s (8 atoms, 1,458 k-points) to 2.2 min (40 atoms, 72 k-points, cell with vacuum) on 16 vCPUs, summing to 4.7 min.", "r²SCAN single point, 5 runs: from 24 s (4 atoms, 2,916 k-points) to 64 s (8 atoms, 1,512 k-points) on 4 vCPUs (Intel Xeon), summing to 3.7 min.", "Together these used 3.8 vCPU-hours.", "These runs were for 6 cuts of its faces together."]}}